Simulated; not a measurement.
{"formula": "Zn2FeV3O8", "space_group": "R-3m", "property": "band gap", "method": {"name": "HSE06, without phonons or spin–orbit coupling", "program": "dft", "known_error": "In our tests on 44 magnetic insulators of 3d metals, HSE06 missed the measured gap, mostly an edge of absorption, by 0.7 eV on average, and was usually too wide."}, "notes": ["The least direct gap is taken within one spin.", "HSE06 can hold up moments and open a false gap in a compound that is really a metal, as many with one d electron or a mixed valence are.", "Coordinates of k are in the reciprocal axes of the conventional cell.", "The remaining notes are on the crystal's structure and ground state.", "r²SCAN+U can choose the wrong magnetic order, or give one to a crystal that really has none."], "values": {"band_gap_eV": 2.18, "gap_type": "indirect", "valence_top_at": "zone-boundary point k = (0, 0.5, 1)", "conduction_bottom_at": "zone-boundary point k = (0.5, 0, 0.5)", "least_direct_gap_eV": 2.34, "least_direct_gap_at": "zone-boundary point k = (0, 0, 1.5)", "sizes_of_the_largest_moments_within_atomic_spheres_μB": {"Fe": 4.03, "V": 1.54}}, "structure": {"cell": {"a": 5.951, "c": 14.595}, "sites": [["Zn", "6c", 0, 0, 0.3758], ["Fe", "3a", 0, 0, 0], ["V", "9d", 0.5, 0, 0.5], ["O", "6c", 0, 0, 0.2387], ["O", "18h", 0.1539, 0.8461, 0.0867]], "relaxed_in": "r²SCAN+U (U = 2.5 eV on Fe and 1 eV on V)", "starting_structure": "a guess, made by putting other elements into another crystal's structure, and relaxing or resizing it with learned potentials"}, "ground_state": {"method": "r²SCAN+U", "program": "dft", "energy_above_hull_meV_per_atom": 1, "band_gap_eV": 0.87, "magnetic_order": "ferrimagnetic"}, "notes_on_the_results": {"notes": ["Both edges belong to the majority spin."]}, "run_times": {"this_property": ["HSE06 single point with band energies (14 atoms, 4×4×4 k-mesh, bands at 2 k-points, spin-polarised): 51 s on 16 vCPUs (AMD EPYC)."]}}